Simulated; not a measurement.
{"title": "A matched pair for the selective deposition of Mo: Mo(CO)₆, with iPrOH as the inhibitor, on TiN(100) and on Al₂O₃", "precursor": "Mo(CO)₆ [hexacarbonylmolybdenum]", "inhibitor": "iPrOH [isopropanol]", "co-reactant": "H₂ [hydrogen]", "series": ["Selective deposition: Mo(CO)₆ [hexacarbonylmolybdenum], after each inhibitor, on two surfaces. The first is bare TiN(100), and the second is amorphous Al₂O₃ with 7.2 OH per nm²"], "method": "Plane-wave PAW DFT, on periodic slabs. Learned potentials quenched any glass and proposed the poses and paths, and r²SCAN+rVV10 refined the lowest, so it gives the structures, bond lengths and charges. The other functionals' energies are single points on those structures, with hybrids only where the slab has a gap. A lower pose or path may exist, and only a few sorts of first reaction were searched. On a layer those were up to three sorts at what is left of the surface, and one attack on the inhibitor.", "known_errors": "Such calculations failed our test of whether they predict a measured selectivity. A kinetic rule, which we fixed beforehand, turned their energies into a call of growth on one surface, on the other, or with no selectivity. It was right for 22 of 50 published cases (44%), where always saying “no selectivity” is right for 25. Of the 25 selective cases it got 6 and had 3 backwards, and it called 9 of the other 25 selective. Where all the functionals agreed it was right for 19 of 38. On 24 further cases it got 11, as does that same guess. This tests the slabs, the energies and that rule together, and says nothing of any one energy's accuracy. The simpler comparisons of rates that are given here weren't tested themselves, and neither they nor the methods' agreement should be read as a forecast of whether or where a film grows. Each surface is one small, ideal patch, which is taken to stay as it is. A rate is that of the most reactive site that was found, however scarce, so a face with few such sites can seem as reactive as one with many. Steps, grain boundaries, dirt, later reactions, the precursor's decomposition in the gas and the growth of nuclei are left out, so a ratio of first steps' rates isn't a film's selectivity. This method's transition states missed our check against measurements: r²SCAN+rVV10 put 18 of 19, mostly of small molecules on silicon and metals, lower against the gas than experiments do, and was off by 0.38 eV on average (76% of their mean size, or 3.7 decades in a rate at 250 °C), and rev-vdW-DF2 by 0.30 eV (59%). A second check judged r²SCAN+rVV10's mean errors by pass marks that we fixed beforehand. Its measurements are mostly of small molecules, and its desorptions mostly of weakly bound ones, near 200 K. The 55 free-energy barriers to desorption from metals were 22% off, mostly too high, which passes, but is no better than guessing one value for all (rev-vdW-DF2 was 30% off, mostly too low, and misses). Without Au and Ag r²SCAN+rVV10's error is 32%, which would miss. The 31 on bare oxides and graphite were 18% off, which passes (rev-vdW-DF2 was 29% off, and misses). The 20 prefactors of desorption were 1.5 decades off, mostly too high, which only just passes, but is no better than guessing one value for all. The 16 free-energy barriers to a first reaction on metals were 26% off, mostly too low, which misses (rev-vdW-DF2 was 26% off, mostly too low, and misses). The 14 free-energy barriers to a layer's decomposition on metals were 51% off, mostly too high, which misses, and is no better than guessing one value for all (rev-vdW-DF2 was 50% off, and misses). The worst was four times too high, in a perfect layer that left its fragments no free site, and 3 more layers gave no value. The 10 chances that a precursor reacts at a collision were 4.2 decades off, too high in 8, which misses, and is no better than guessing one value for all (rev-vdW-DF2 was 4.0 decades off, too high in 8, and misses). About half of those references are our estimates from the dose that saturates a face, whereas the calculation is for its best site. The 12 chances that H₂ or CH₄ reacts at a collision with a metal were 1.6 decades off, too high in 12, which passes (rev-vdW-DF2 was 1.0 decades off, too high in 10, and passes). The 43 full layers' densities were 27% off, which misses. On metals the outcome was right for 42 of 43 molecules that react on heating, and 18 of 27 that leave whole, which misses. Another 5 of its slowest cases hadn't ended. No rate was checked for a precursor of Mo, Ru or Hf, on a native oxide, or for any precursor on a layer. The Al₂O₃ slab isn't in its lowest form. The values here count from the slab as it was prepared, unless they say otherwise.", "definitions": "Energies are electronic ones, in eV, with no zero-point term. A binding energy, a top and a reaction energy count from the surface and the molecule apart, and are negative where they lie lower. A reaction's top is its highest saddle, or what stands in for one, and its products may lie higher still. Its barrier is that top above the whole molecule's bound state, as it's given. No barrier was searched between that state and the gas or a path's start, so the desorption barrier is taken as the binding's size. A reaction's values are those of the site where its path was followed, and its product may lie lower at another. A table of the fastest reaction's rates takes each method's own fastest at each temperature. But on a layer each reaction's way in from the gas was followed too, and gives the top where it's the harder step. A layer's loss counts from the intact layer, with any co-reactant apart. It's that of one of the better-held molecules, so a weaker one may go sooner, and the last ones later. A method that has no value for it is given r²SCAN+rVV10's in the fates. Those and the uptakes are a freshly dosed layer's, before any co-reactant. A star marks what is bound to the surface, and ·H a molecule or ligand that has taken up a hydrogen.", "rates": {"about": "Rates are by transition-state theory, from each named method's energies on r²SCAN+rVV10's structures, with a value for each temperature. The spread is the range of the methods' logarithms. rev-vdW-DF2 and optB88-vdW are close kin, so their agreement shows little. Gases are ideal, with their translation, rigid rotation, symmetry number and spin. Calculated vibrations are r²SCAN+rVV10's harmonic ones, of the whole molecule and of the surface's light atoms that it engages. A small imaginary one counts as real, and any under 50 cm⁻¹ is raised to that. Estimated vibrations come from a rule of ours, which turns a gas's rigid motions into soft vibrations and is fitted to calculated ones, so their prefactors are only typical ones. On 919 calculated states, most of them outside that fit, it misses the free energy's thermal part by 12% on average (about 13-fold in a rate at 280 °C), and by far more with bulky ligands, so it's shifted to match a like calculated state where there is one. For a bulky precursor that is bonded or reacting on an insulator's layer, that shift instead comes from fits of ours to how tightly its structure is held, made on about 4,000 calculated states. With each face left out in turn, they miss those states' thermal part by 5% on average (about threefold in a rate at 250 °C). They're less sure in the most crowded states, and at a top that is no saddle. On a conductor's layer the same fits are used, and are less sure, since they were made on insulators. They're corrected there by half of their mean miss on the clean face, for that precursor or else for others. Every site is taken to cover 0.2 nm², to match the calculated one, to ignore its neighbours and to trap each molecule that strikes it while it's empty. Desorption follows from that by detailed balance. “At once” marks a constant over kT/h, about 10¹³ s⁻¹, where this theory fails and no spread is given. A reaction's rate is how fast an unreacted site is converted for good, if that were its only reaction. A product can fall back until its by-product leaves, or until a further step uses it up, which is assumed to take a second. Only the time that a site spends unreacted is counted, so a rate can exceed that step's. A layer's group that leaves as a molecule counts as lost only once it's in the gas. An H atom that splits off an arriving molecule on a metal is assumed not to return. The rate includes the wait for a molecule, so it can't exceed the collisions, and methods that all reach that limit may still differ on the barrier. Tunnelling, other conformers and a weakly bound molecule's free gliding are left out, so the spread isn't the whole error. These are single steps on an ideal face, and not rates of growth.", "celsius": [150, 250, 350], "pressures_Pa": {"inhibitor": 100, "co-reactant": 100}}, "surfaces": {"TiN(100)": {"is": "bare TiN(100)", "work_function_eV": {"r²SCAN+rVV10": 2.79}}, "Al₂O₃": {"is": "amorphous Al₂O₃ with 7.2 OH per nm²", "note": "This is one patch of 1.1 nm² of one glass, whose sites differ from each other and from other patches'.", "slab's_band_edges_from_the_vacuum_eV": {"r²SCAN+rVV10": {"highest_filled": -6.72, "lowest_empty": -2.14}, "HSE06-D3(BJ)": {"highest_filled": -7.6, "lowest_empty": -1.92}}}}, "precursor_on_the_clean_surfaces": {"TiN(100)": {"cell": "1.16 nm², 104 atoms before the gas, 3×3 k-points and 540 eV", "whole_molecule": {"held_by": "2 bonds between its C and the face's Ti and 4 bonds between its O and the face's Ti", "shortest_distances_Å": {"its C to the face's Ti": 2.12, "its O to the face's Ti": 2.11}, "its_most_stretched_bond": "Mo–C, by 9%", "bader_charge_of_the_bound_molecule_e": -1.31, "binding_energy_eV": {"r²SCAN+rVV10": -1.66, "rev-vdW-DF2": -1.1, "optB88-vdW": -1.33, "spread": "0.56 eV (34%)"}, "vibrations": "calculated", "desorption": {"log10_prefactor_per_second_at_250_C": 19.5, "log10_rate_constant_per_second": {"r²SCAN+rVV10": [0.3, 4.0, 6.5], "rev-vdW-DF2": [7.0, 9.4, 11.0], "optB88-vdW": [4.2, 7.2, 9.1], "spread": [6.7, 4.5]}}}, "fastest_reaction_by_r²SCAN+rVV10_at_250_C": {"equation": "Mo(CO)₆ → Mo(CO)₅* + CO* (one of its paths)", "doubts": ["Some of these results are doubtful; see the notes after them."], "sort": "scission of its Mo–CO bond", "bader_charge_of_the_gas's_atoms_at_its_end_e": -1.59, "vibrations": "calculated", "log10_prefactor_per_second_at_250_C": 13.7, "notes_on_the_results": {"doubts": ["Its saddle is DFT's version of a proposed path's top, and wasn't joined to the reactants and the product, so a higher one may lie on the way.", "Its reaction energy is that of a lower form of the product, to which no way was calculated."]}}, "other_reactions": [{"equation": "Mo(CO)₆ → MoC₆O₆*, with new covalent bonds", "no_result": "DFT followed it, but its top, its product or its rate was unsound, so its values are left out. As calculated it wasn't clearly faster than those that are given, though it might be."}, {"equation": "Mo(CO)₆ → Mo(CO)₅* + CO* (one of its paths)", "doubts": ["Some of these results are doubtful; see the notes after them."], "notes_on_the_results": {"doubts": ["Its saddle is very loose, or another motion's.", "Its reaction energy is that of a lower form of the product, to which no way was calculated."]}}]}, "Al₂O₃": "It isn't given here."}, "inhibitor_on_the_clean_surfaces": {"TiN(100)": {"cell": "1.16 nm², 104 atoms before the gas, 3×3 k-points and 540 eV", "doubts": ["Some of these results are doubtful; see the notes after them."], "whole_molecule": {"held_by": "1 bond between its O and the face's Ti and 1 hydrogen bond between its H and the face's N", "shortest_distances_Å": {"its O to the face's Ti": 2.26, "its H to the face's N": 2.25}, "bader_charge_of_the_bound_molecule_e": -0.03, "binding_energy_eV": {"r²SCAN+rVV10": -0.95, "rev-vdW-DF2": -0.82, "optB88-vdW": -0.92, "spread": "0.13 eV (14%)"}, "vibrations": "calculated", "desorption": {"log10_prefactor_per_second_at_250_C": 16.8, "log10_rate_constant_per_second": {"r²SCAN+rVV10": [6.8, 8.7], "rev-vdW-DF2": [8.3, 9.9, 11.0], "optB88-vdW": [7.1, 8.9, 10.2]}}}, "fastest_reaction_by_r²SCAN+rVV10_at_250_C": {"equation": "iPrOH → OiPr* + H*, by O–H scission, with the H going to the face's N", "doubts": ["Some of these results are doubtful; see the notes after them."], "sort": "scission of its O–H bond at the face's N", "lengths_at_its_top_Å": {"O–H, parting": 1.27, "H–N, forming": 1.26}, "bader_charge_of_the_gas's_atoms_at_its_end_e": -0.27, "vibrations": "calculated", "log10_prefactor_per_second_at_250_C": 12.8, "notes_on_the_results": {"doubts": ["By r²SCAN+rVV10 at 250 °C its H could return within a second, so its rate holds only if that H is carried off."]}}, "other_reactions": [{"equation": "iPrOH → C₃H₇O* + H*, by C–H scission, with the H going to the face's N", "notes_on_the_results": {"doubts": ["At 250 °C its product mostly falls back."]}}, {"equation": "iPrOH → C₃H₇O* + H*, by C–H scission, on the face's metal atoms", "doubts": ["Some of these results are doubtful; see the notes after them."], "notes_on_the_results": {"doubts": ["Its reaction energy is that of a lower form of the product, to which no way was calculated."]}}], "notes_on_the_results": {"doubts": ["The program warned of the electronic state or energy of the bound molecule (density in vacuum)."]}}, "Al₂O₃": {"cell": "1.11 nm², 111 atoms before the gas, 1×1 k-points and 540 eV", "whole_molecule": {"held_by": "1 bond between its O and the face's Al", "shortest_distances_Å": {"its O to the face's Al": 1.97}, "bader_charge_of_the_bound_molecule_e": 0.0, "binding_energy_eV": {"r²SCAN+rVV10": -1.24, "rev-vdW-DF2": -1.11, "optB88-vdW": -1.26, "HSE06-D3(BJ)": -1.19, "ωB97M-V": -1.26, "spread": "0.15 eV (12%)"}, "vibrations": "calculated", "desorption": {"log10_prefactor_per_second_at_250_C": 17.2, "log10_rate_constant_per_second": {"r²SCAN+rVV10": [3.9, 6.5, 8.2], "rev-vdW-DF2": [7.7, 9.2], "optB88-vdW": [6.3, 8.0], "HSE06-D3(BJ)": [4.6, 7.0, 8.6], "ωB97M-V": [6.3, 8.0]}}}, "fastest_reaction_by_r²SCAN+rVV10_at_250_C": {"equation": "OH* + iPrOH → OiPr* + H₂O", "sort": "condensation of its O–H with the face's O–H group", "lengths_at_its_top_Å": {"O–H, parting": 1.16, "H–O, forming": 1.29, "Al–O, forming": 1.88}, "desorption_barrier_of_the_by_product_eV": {"r²SCAN+rVV10": 0.61, "rev-vdW-DF2": 0.58, "optB88-vdW": 0.61, "HSE06-D3(BJ)": 0.59, "ωB97M-V": 0.55, "spread": "0.06 eV (10%)"}, "vibrations": "calculated", "log10_prefactor_per_second_at_250_C": 12.2}, "other_reactions": [{"equation": "iPrOH → OiPr* + H*, by O–H scission", "doubts": ["Some of these results are doubtful; see the notes after them."], "r²SCAN+rVV10": {"reaction_energy_eV": -0.66}, "notes_on_the_results": {"doubts": ["At 250 °C its product mostly falls back.", "Its product is only a shoulder just past the saddle, and no settled form of it was found."]}}]}}, "inhibitor_layers": {"TiN(100)": {"form": "a layer of C₃H₇O from iPrOH, held by O–Ti bonds (iPrOH → C₃H₇O* + ½ H₂)", "doubts": ["Some of these results are doubtful; see the notes after them."], "molecules_in_the_cell": 9, "molecules_per_nm2": 5.0, "bonds_to_the_face": {"O–Ti": {"for_each_molecule": 1.0, "mean_Å": 1.83}}, "share_of_the_face_hidden_from_above": 0.98, "widest_opening_from_above_Å": 0.6, "energy_of_adding_the_first_eV": {"r²SCAN+rVV10": -1.5, "rev-vdW-DF2": -1.26, "optB88-vdW": -1.45, "spread": "0.24 eV (16%)"}, "loss_by_heat": {"equation": "C₃H₇O* → C₃H₇* + O*", "doubts": ["Some of these results are doubtful; see the notes after them."], "vibrations": "calculated and estimated", "notes_on_the_results": {"doubts": ["By r²SCAN+rVV10 at 250 °C its product mostly falls back, so its rate of crossing is an upper limit on its decomposing by this path.", "In C₃H₇O* → C₃H₇* + O* nothing was followed to the gas. Its products lie where the path ended, which may be far above their lowest places. So the molecule may decompose nearly as fast as it crosses that top."]}}, "loss_by_H₂": {"equation": "C₃H₇O* + H₂ → iPrOH + H*", "note": "In r²SCAN+rVV10 its top is crossed far faster than this, and the rate is set by the escape of what leaves.", "reaction_energy_with_the_by_product_adsorbed_eV": {"r²SCAN+rVV10": 0.64, "rev-vdW-DF2": 0.63, "optB88-vdW": 0.68, "spread": "0.05 eV (8%)"}, "reaction_energy_with_the_by_product_in_the_gas_eV": {"r²SCAN+rVV10": 1.73, "rev-vdW-DF2": 1.49, "optB88-vdW": 1.72, "spread": "0.24 eV (14%)"}, "vibrations": "calculated", "log10_rate_per_molecule_per_second": {"r²SCAN+rVV10": [-12.1, -8.1], "rev-vdW-DF2": [-9.3, -5.8, -3.5], "optB88-vdW": [-12.1, -8.0]}, "notes_on_the_results": {"doubts": ["This is of H₂'s binding. No bound state of the whole molecule was found."]}}, "notes_on_the_results": {"doubts": ["The program warned of the cell with 4 molecules (density in vacuum).", "The program warned of the cell with 5 molecules (density in vacuum).", "The program warned of the cell with 6 molecules (density in vacuum).", "The program warned of the cell with 7 molecules (density in vacuum).", "The program warned of the cell with 8 molecules (density in vacuum).", "The program warned of the cell with 9 molecules (density in vacuum).", "The program warned of the layer with a hole (density in vacuum)."]}}, "Al₂O₃": {"form": "a layer of C₃H₇O from iPrOH, held by O–Al bonds, in place of some of the face's OH (iPrOH + OH* → C₃H₇O* + H₂O)", "molecules_in_the_cell": 4, "molecules_per_nm2": 3.6, "height_Å": 2.8, "bonds_to_the_face": {"O–Al": {"for_each_molecule": 1.2, "mean_Å": 1.8}}, "hydrogen_bonds": {"the face's O–H to its O": {"for_each_molecule": 0.5, "mean_Å": 1.87}}, "share_of_the_face_hidden_from_above": 0.82, "widest_opening_from_above_Å": 1.8, "widest_opening_with_one_missing_Å": 4.4, "face's_protons_left_in_the_cell": {"O–H": 4}, "energy_of_adding_the_first_eV": {"r²SCAN+rVV10": -0.29, "rev-vdW-DF2": -0.28, "optB88-vdW": -0.39, "HSE06-D3(BJ)": -0.33, "ωB97M-V": -0.35, "spread": "0.11 eV (38%)"}, "loss_by_heat": {"equation": "C₃H₇O* + H* → iPrOH", "vibrations": "calculated"}, "loss_by_H₂": {"equation": "C₃H₇O* + H₂ → iPrOH + H*", "note": "In r²SCAN+rVV10 its top is crossed far faster than this, and the rate is set by the escape of what leaves.", "reaction_energy_with_the_by_product_adsorbed_eV": {"r²SCAN+rVV10": 1.44, "rev-vdW-DF2": 1.43, "optB88-vdW": 1.47, "HSE06-D3(BJ)": 1.37, "ωB97M-V": 1.54, "spread": "0.17 eV (12%)"}, "reaction_energy_with_the_by_product_in_the_gas_eV": {"rev-vdW-DF2": 2.27, "optB88-vdW": 2.52, "HSE06-D3(BJ)": 2.3, "ωB97M-V": 2.47}, "vibrations": "calculated", "log10_rate_per_molecule_per_second": {"r²SCAN+rVV10": [-20.4, -14.8, -11.1], "rev-vdW-DF2": [-18.8, -13.5], "optB88-vdW": [-21.7, -15.9, -12.0], "HSE06-D3(BJ)": [-19.1, -13.7, -10.2], "ωB97M-V": [-21.1, -15.4, -11.6]}}}}, "precursor_on_a_full_layer": {"TiN(100)": {"note": "These take the layer as given, though r²SCAN+rVV10 doesn't show it to stay at 350 °C.", "cell": "1.78 nm², with 259 atoms in the slab and its layer, 2×2 k-points and a cutoff of 540 eV", "not_searched": ["The clean face's reaction Mo(CO)₆ → MoC₆O₆*, with new covalent bonds wasn't searched here."], "whole_molecule": {"held_by": "no bond or hydrogen bond, going by distances", "shortest_distances_Å": {"its O to an inhibitor's H": 2.62}, "height_of_its_Mo_above_the_undisturbed_layer's_highest_heavy_atom_Å": 3.8, "bader_charge_of_the_bound_molecule_e": -0.05, "binding_energy_eV": {"r²SCAN+rVV10": -0.38, "rev-vdW-DF2": -0.32, "optB88-vdW": -0.53, "spread": "0.21 eV (55%)"}, "vibrations": "estimated", "desorption": {"log10_rate_constant_per_second": {"r²SCAN+rVV10": ["at once", "at once", "at once"], "rev-vdW-DF2": ["at once", "at once", "at once"], "optB88-vdW": [11.4, 12.4, 13.0]}}}}}, "precursor_on_a_layer_with_one_molecule_missing": {"Al₂O₃": {"note": "These take the layer as given, though r²SCAN+rVV10 doesn't show it to stay at 150 or 250 or 350 °C.", "cell": "1.11 nm², with 138 atoms in the slab and its layer, 1×1 k-points and a cutoff of 540 eV", "whole_molecule": {"held_by": "hydrogen bonding of its O to the face's H", "shortest_distances_Å": {"its O to the face's H": 2.11}, "height_of_its_Mo_above_the_undisturbed_layer's_highest_heavy_atom_Å": 0.9, "bader_charge_of_the_bound_molecule_e": -0.04, "binding_energy_eV": {"r²SCAN+rVV10": -0.7, "rev-vdW-DF2": -0.49, "optB88-vdW": -0.84, "HSE06-D3(BJ)": -0.69, "ωB97M-V": -0.77, "spread": "0.35 eV (50%)"}, "vibrations": "estimated"}, "fastest_reaction_by_r²SCAN+rVV10_at_250_C": {"doubts": ["Its by-product was started where a simple model of dispersion holds it well, so it may bind more strongly elsewhere on the surface."], "sort": "an attack at a lone pair of the inhibitor's O", "lengths_at_its_top_Å": {"Mo–C, parting": 3.17, "Mo–O, forming": 2.99}, "reaction_energy_with_the_by_product_in_the_gas_eV": {"r²SCAN+rVV10": 0.33, "rev-vdW-DF2": 0.54, "optB88-vdW": 0.23, "HSE06-D3(BJ)": 0.34, "ωB97M-V": 0.14, "spread": "0.40 eV (121%)"}, "desorption_barrier_of_the_by_product_eV": {"r²SCAN+rVV10": 0.12, "rev-vdW-DF2": 0.1, "optB88-vdW": 0.16, "HSE06-D3(BJ)": 0.13, "ωB97M-V": 0.12, "spread": "0.06 eV (50%)"}, "vibrations": "calculated and estimated", "log10_prefactor_per_second_at_250_C": 12.4}, "other_reactions": [{"r²SCAN+rVV10": {"reaction_energy_with_the_by_product_in_the_gas_eV": 0.67}}]}}, "run_times": {"about": "Measured hours of all the calculations that this pair draws on, most of which other records share. A card is a GPU.", "programs": ["dft", "dft", "PET-MAD-S 1.6.0", "dft-python", "simple-dftd3 1.7"], "r²SCAN+rVV10": {"core_hours": 3185.92}, "rev-vdW-DF2": {"core_hours": 186.45}, "optB88-vdW": {"core_hours": 264.21}, "HSE06-D3(BJ)": {"core_hours": 35.84, "card_hours": 0.05}, "ωB97M-V": {"core_hours": 174.96, "card_hours": 0.08}, "searches, and other runs": {"core_hours": 1139.23, "card_hours": 0.24}}}